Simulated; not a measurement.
{"formula": "Zr2CoRh", "space_group": "Pmn2_1", "property": "relaxed structure and formation energy", "method": {"name": "r²SCAN", "program": "dft", "known_error": "On magnetic metals in our tests, it missed measured formation enthalpies by 0.08 eV per atom and volumes by 2% on average. Its competing phases and elements may have used any of our builds. Put on one zero, their energies agreed within 0.13 meV per atom in nine of ten, but about one magnetic run in fifty ended in another state."}, "notes": ["A learned potential took the relaxation's first steps, and DFT finished it. No distortion of lower symmetry was looked for, except any that an order of spins or orbitals brings, so the crystal may be unstable against one.", "The hull is built from a list of measured and predicted phases of these elements, in the same method. Most of those were relaxed by a learned potential and then loosely by DFT, which in a few left the potential's cell as it was.", "In our tests the cohesive energies of 22 transition metals missed by 0.4 eV per atom on average, and a compound carries its elements' errors in proportion.", "The states at the Fermi level are averaged over about 0.1 eV.", "A label such as Zr1 counts that element's sites, in the structure's order.", "The formation energy is relative to ω-Zr (lower in r²SCAN than its usual form), ferromagnetic fcc Co (lower in r²SCAN than its usual form) and fcc Rh.", "Our list of phases has no other structure of this formula, so none was compared.", "r²SCAN puts the magnetic metals Cr, Fe and Co too low in energy beside many of their compounds, so one that has been made can seem unstable, most of all where that element is among its competing phases. In our tests, the formation energies of CoSb, Co₂P, Zr₂Co, HfCo₂, FeGe, FeSi and Cr₃Si lay about 0.1 to 0.2 eV per atom above measured ones, but those of Pt's alloys with Cr or Fe (CrPt₃, FePt, FePt₃ and Fe₃Pt) lay about as far below.", "r²SCAN can give a metal moments that are too large, or that the real one lacks, and can choose the wrong order."], "values": {"formation_energy_eV_per_atom": -0.514, "energy_above_hull_meV_per_atom": 80, "cohesive_energy_eV_per_atom": 5.9, "band_gap_eV": 0.0, "states_at_fermi_level_per_eV_per_atom": 0.49, "unenhanced_sommerfeld_coefficient_mJ_per_K2_per_mol_of_atoms": 1.14, "density_g_per_cm3": 8.27, "volume_Å3_per_atom": 17.28, "magnetic_order": "antiferromagnetic", "kind_of_order_is_decided_in_this_method": true, "net_moment_μB_per_formula_unit": 0.0, "dimensions_of_bonding": 3, "is_polar": true, "nearest_neighbours_Å": {"Zr–Co": 2.56, "Zr–Rh": 2.61}, "neighbours": {"Zr1": "4 Co (1 at 2.56, 2 at 2.76 and 1 at 2.87 Å), 3 Rh (1 at 2.73 and 2 at 2.79 Å) and 8 Zr at 3.23 to 3.51 Å", "Zr2": "4 Rh (1 at 2.61, 2 at 2.77 and 1 at 2.80 Å), 3 Co (2 at 2.75 and 1 at 2.78 Å) and 8 Zr at 3.23 to 3.52 Å", "Co": "7 Zr at 2.56 to 2.87 Å and 4 Rh (2 at 2.83 and 2 at 3.17 Å)", "Rh": "7 Zr at 2.61 to 2.80 Å and 4 Co (2 at 2.83 and 2 at 3.17 Å)"}, "lowest_mixture_of_other_formulas": [{"formula": "ZrCo", "space_group": "Pm-3m", "share_of_atoms": 0.5, "formation_energy_eV_per_atom": -0.318, "structure_is_from": "the Materials Project"}, {"formula": "ZrRh", "space_group": "Pnma", "share_of_atoms": 0.5, "formation_energy_eV_per_atom": -0.871, "structure_is_from": "the Materials Project"}], "energy_above_that_mixture_meV_per_atom": 80}, "structure": {"cell": {"a": 4.373, "b": 6.084, "c": 5.195}, "sites": [["Zr", "2a", 0, 0.0724, 0], ["Zr", "2a", 0, 0.5771, 0.2225], ["Co", "2a", 0, 0.2026, 0.5305], ["Rh", "2a", 0, 0.7025, 0.7037]], "relaxed_in": "r²SCAN", "before_relaxation": {"source": "a calculated one from the Open Quantum Materials Database", "space_group": "Pmn2_1", "cell": {"a": 4.367, "b": 6.115, "c": 5.229}, "sites": [["Zr", "2a", 0, 0.0727, 0], ["Zr", "2a", 0, 0.5767, 0.2203], ["Co", "2a", 0, 0.2038, 0.5313], ["Rh", "2a", 0, 0.7048, 0.7031]]}}, "run_times": {"relaxation_and_ground_state": ["The learned potential PET-OMat, first guess at the structure, which DFT may not use (8 atoms): 11 s on 4 vCPUs (AMD EPYC).", "r²SCAN single point, 8 runs (8 atoms): from 25 s (72 k-points, spin-polarised) to 65 s (240 k-points, spin-polarised, light settings) on 4 vCPUs (Intel Xeon), summing to 6.1 min.", "r²SCAN single point, 12 runs (spin-polarised): from 18 s (16 atoms, 128 k-points, light settings) to 68 s (8 atoms, 672 k-points) on 16 vCPUs, summing to 7.6 min.", "r²SCAN relaxation, 4 runs (spin-polarised, 6 steps): from 21 s (16 atoms, 189 k-points) to 49 s (8 atoms, 280 k-points) on 16 vCPUs, summing to 2.6 min.", "r²SCAN single point with band energies (8 atoms, 672 k-points, bands at 426 k-points, spin-polarised): 69 s on 16 vCPUs (Intel Xeon).", "Together these used 3.4 vCPU-hours."]}}